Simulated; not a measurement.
{"step": "Ru(EtCp)2* → Ru(cyclo[C(CHCH3)CHCHCHCH])(EtCp)* + H*", "abbreviations": {"EtCp": "ethylcyclopentadienyl, C7H9"}, "face": "Ru(0001)", "about": "Part of a network of reactions for the thermal atomic layer deposition of Ru on itself. The slab was cut from the crystal at rev-vdW-DF2's lattice (a = 2.711, c = 4.276 Å), and is 6.4 Å thick, with its lowest 50% of atoms held. In rev-vdW-DF2's tests of this slab with Cl, CO and an adatom, a finer k-mesh than the energies' moved an energy of adsorption by up to 0.01 eV (0.5%), a wider cell (where the site was the same) by 0.01 eV (0.6%), and more held layers by 0.07 eV (3.3%), where the percentages are of those energies' mean size.", "method": "Plane-wave PAW DFT in our DFT code. rev-vdW-DF2 made the structures and vibrations, from starts that learned potentials proposed, and r²SCAN+rVV10, optB88-vdW and RPBE are single points on those structures. optB88-vdW is close kin to rev-vdW-DF2, so their agreement shows little, and RPBE has no dispersion, so it binds large fragments too weakly. A star marks what is adsorbed. Each fragment is alone in its cell on a clean face, where a film that grows is crowded and rough. Energies are electronic, with no zero-point energy unless they say so. The slab is Ru100, with its lowest 50 atoms held, in a cell of 1.59 nm² by 27.5 Å, with a dipole correction. Its k-mesh is 2×2 shifted for structures and 3×3 shifted for energies, which are extrapolated from a Gaussian smearing of 0.2 eV. Each energy had a search for lower electronic states. rev-vdW-DF2's also tested for a magnet, and the other methods have spin only where it found one. Wavenumbers are with the slab held still, so by the reduced mass the stretch of a bond to one of its atoms is too low, by up to about half where that atom is much the lighter. Reactants and products are each at their lowest found, and apart, from runs that aren't among those timed here. For a metal complex that any cycle doses, a whole silane, H2, O2, O3 and N2O, that is only among the forms in which it lands from the gas. Free molecules and solids were relaxed in rev-vdW-DF2 too, in cells and meshes of their own, and each method has one cutoff for them and the slab. Atoms count as bonded within 1.22 times the sum of their covalent radii plus 0.1 Å, and hollows of different stacking aren't told apart.", "search": "The learned potential PET-MAD began 18 scans and 40 guesses with the bonds half made, and refined the lowest, which it also tried at 24 other places. Another learned potential climbed from 32 copies of the lowest tops. DFT tried 3 of the lowest paths, and a lower one may exist. Moves between sites and conformers are taken to be faster than the step. One calculator jumped between all these structures, which is the likely cause of any warning on its trajectory's energy.", "known_errors": ["Against 15 barriers of small molecules on Ru, Rh, Ir and NiAl, derived from measurements (three are those of functionals that match molecular beams, one of them RPBE), the mean absolute error was 0.41 eV (46% of the mean size) in rev-vdW-DF2, 0.50 (55%) in r²SCAN+rVV10, 0.35 (39%) in optB88-vdW and 0.16 (18%) in RPBE. On average rev-vdW-DF2 put the 7 from the gas 0.56 eV (77%) too low, the 5 splittings on the surface 0.29 eV (31%) too low and the 3 recombinations 0.28 eV (22%) too high. In rev-vdW-DF2, 29 differences between them of over 0.2 eV (0.87 on average) were 58% off, and 86% had the right sign. So rev-vdW-DF2 missed our pass mark (0.2 eV and 25%, with differences under 50% off and 85% right in sign). RPBE met it. Trends between faces are barely tested. No measured case had a halogen, a precursor or a large ligand, or was on Mo or a silicide.", "In all 26 whole reactions that were checked against tabulated enthalpies (of metal halides, carbonyls and RuO₄), all four methods put the way from the gaseous precursor to the film too far uphill, by a mean 1.6 to 1.9 eV a molecule (47% to 57% of the mean size). Their spread doesn't show this error, and how it's shared among the steps is unknown.", "A random 162 steps were searched again on PET-MAD alone, about three times as hard and from another seed. In rev-vdW-DF2 its top was over 0.1 eV lower (about 14% of a typical barrier) in 24, and that much higher in 11. Only 10 of the lower ones were converged saddles that lead to the products, and those were at most 0.5 eV lower.", "As a test of the program alone, VASP made r²SCAN+rVV10 single points on the same structures for 1099 steps of smaller fragments without spin. Its barriers differed from our DFT code's by a mean 0.004 eV (0.6% of their mean size), and by at most 0.03."], "outcome": "The top is a saddle that was converged on DFT's forces, with a negative curvature along its mode. DFT relaxations from its two sides gave the structures before and after it. Those could stop at 0.05 eV/Å, so either may be a shelf and no true minimum.", "top_above_the_reactants_eV": {"rev-vdW-DF2": 0.39, "r²SCAN+rVV10": 0.37, "optB88-vdW": 0.52, "RPBE": 0.7, "range": "0.33 eV, 67% of their mean size (0.15 eV without RPBE)"}, "top_above_the_free_molecule_eV": {"rev-vdW-DF2": -1.06, "r²SCAN+rVV10": -1.46, "optB88-vdW": -0.93, "RPBE": 1.27, "range": "2.73 eV, 231% of their mean size (0.53 eV without RPBE)", "signs": "differ, but only by RPBE's"}, "reaction_energy_eV": {"rev-vdW-DF2": -2.03, "r²SCAN+rVV10": -2.22, "optB88-vdW": -1.85, "RPBE": -0.9, "range": "1.32 eV, 75% of their mean size (0.37 eV without RPBE)", "signs": "agree"}, "rates": {"about": "By transition-state theory, at kT/h over the highest in free energy of the top and the two sides, with no tunnelling, diffusion or count of equivalent paths. Where two fragments meet, a constant is per site, and is to be multiplied by both coverages. The adsorbate's atoms vibrate harmonically on a rigid slab, with imaginary modes and those under 50 cm⁻¹ raised to that, which understates the entropy of what is loosely bound.", "°C": [200, 300, 400], "forward": {"rev-vdW-DF2_zero_point_change_to_the_top_eV": -0.14, "rev-vdW-DF2_prefactor_over_the_top_at_300_°C_per_s": "5.4e+12", "log10_rate_constant_per_s": {"rev-vdW-DF2": [10.0, 10.5, 10.9], "r²SCAN+rVV10": [10.2, 10.8, 11.1], "optB88-vdW": [8.6, 9.4, 10.0], "RPBE": [6.8, 7.9, 8.7], "range": [3.4, 2.9, 2.4], "range_without_RPBE": [1.6, 1.4, 1.1]}}, "backward": {"rev-vdW-DF2_zero_point_change_to_the_top_eV": 0.06, "rev-vdW-DF2_prefactor_over_the_top_at_300_°C_per_s": "8.7e+13", "log10_rate_constant_per_s": {"rev-vdW-DF2": [-12.6, -7.9, -4.6], "r²SCAN+rVV10": [-14.3, -9.3, -5.8], "optB88-vdW": [-12.0, -7.4, -4.2], "RPBE": [-3.8, -0.6, 1.6], "range": [10.5, 8.7, 7.4], "range_without_RPBE": [2.3, 1.9, 1.6]}}, "from_the_gas": {"about": "Of an ideal gas that is trapped at every collision, and then either leaves or takes this step, on 15 sites a nm².", "collisions_per_site_and_s_at_10_Pa": [4800.0, 4300.0, 4000.0], "log10_chance_per_collision": {"rev-vdW-DF2": [0.0, 0.0, 0.0], "r²SCAN+rVV10": [0.0, 0.0, 0.0], "optB88-vdW": [0.0, 0.0, 0.0], "RPBE": [-17.0, -14.8, -13.2], "range": [17.0, 14.8, 13.2], "range_without_RPBE": [0.0, 0.0, 0.0]}}}, "in_rev-vdW-DF2": {"apart": {"Ru(EtCp)2*": "C to 1 Ru (×3); H to 1 Ru", "Ru(cyclo[C(CHCH3)CHCHCHCH])(EtCp)*": "Ru to 3 Ru; C to 1 Ru (×6)", "H*": "H to 3 Ru"}, "along_the_path": {"before": {"eV_against_the_top_on_the_structures_mesh": -0.39, "parting_C22–H24_Å": 1.12, "bonded": "C to 1 Ru (×2); C to 2 Ru; H to 1 Ru"}, "top": {"eV_against_the_top_on_the_structures_mesh": 0.0, "parting_C22–H24_Å": 1.45, "bonded": "C to 1 Ru (×5); H to 1 Ru"}, "after": {"eV_against_the_top_on_the_structures_mesh": -0.68, "parting_C22–H24_Å": 2.41, "bonded": "C to 1 Ru (×5); H to 3 Ru"}}, "at_the_top": {"bonds_to_the_slab_Å": {"C22–Ru(s)": [2.36], "H24–Ru(s)": [1.68], "C26–Ru(s)": [2.33], "C28–Ru(s)": [2.5], "C30–Ru(s)": [2.49], "C32–Ru(s)": [2.3]}, "own_bonds_Å": {"C2–C6": 1.53, "Ru1–C9": 2.17, "C6–C9": 1.5, "Ru1–C10": 2.17, "C9–C10": 1.44, "Ru1–C12": 2.18, "C10–C12": 1.44, "Ru1–C14": 2.17, "C12–C14": 1.43, "Ru1–C16": 2.17, "C9–C16": 1.44, "C14–C16": 1.43, "C18–C22": 1.52, "Ru1–C25": 2.28, "C22–C25": 1.48, "Ru1–C26": 2.24, "C25–C26": 1.47, "Ru1–C28": 2.2, "C26–C28": 1.47, "Ru1–C30": 2.19, "C28–C30": 1.46, "Ru1–C32": 2.21, "C25–C32": 1.47, "C30–C32": 1.47}, "bader_charge_e": -0.06, "bader_charges_e": {"Ru1": 0.63, "C2": 0.04, "C6": 0.07, "C9": -0.08, "C10": -0.1, "C12": -0.1, "C14": -0.1, "C16": -0.1, "C18": 0.03, "C22": -0.07, "C25": -0.11, "C26": -0.21, "C28": -0.18, "C30": -0.19, "C32": -0.22}, "work_function_eV": {"clean": 5.29, "with_it": 3.84}, "d_band_centre_of_the_bonded_atoms_when_clean_eV": -1.46, "largest_move_of_a_slab_atom_Å": 0.08, "wavenumbers_cm-1": "849i 31 33 37 53 69 76 90 102 122 127 171 184 216 221 250 263 310 348 358 377 392 410 420 442 451 479 501 569 571 587 607 619 711 719 746 757 769 802 806 811 819 846 850 874 888 935 945 951 967 995 1007 1017 1027 1030 1038 1042 1059 1112 1136 1181 1189 1214 1233 1249 1268 1277 1300 1320 1347 1351 1361 1366 1368 1381 1419 1423 1425 1442 1451 1458 1839 2894 2911 2949 2950 2953 2964 3002 3011 3023 3089 3096 3106 3116 3124 3131 3139 3148", "structure_Å": "Ru1 0.00 0.00 4.13; C2 -3.05 2.11 5.10; H3 -2.97 1.70 4.09; H4 -3.60 3.06 5.04; H5 -3.65 1.42 5.71; C6 -1.67 2.34 5.72; H7 -1.12 3.11 5.16; H8 -1.79 2.75 6.74; C9 -0.81 1.11 5.81; C10 -1.25 -0.26 5.88; H11 -2.28 -0.60 5.84; C12 -0.10 -1.11 6.00; H13 -0.11 -2.19 6.09; C14 1.07 -0.27 6.00; H15 2.10 -0.60 6.08; C16 0.63 1.09 5.89; H17 1.27 1.97 5.86; C18 1.30 -3.38 3.15; H19 1.26 -4.48 3.18; H20 2.23 -3.11 2.64; H21 1.35 -3.00 4.19; C22 0.08 -2.81 2.44; H23 -0.85 -3.10 2.94; H24 -0.17 -3.87 1.49; C25 0.08 -1.33 2.29; C26 1.24 -0.44 2.32; H27 2.26 -0.74 2.57; C28 0.77 0.95 2.31; H29 1.40 1.83 2.48; C30 -0.69 0.93 2.27; H31 -1.35 1.79 2.43; C32 -1.12 -0.48 2.28; H33 -2.13 -0.82 2.51; Ru(s) 0.06 -2.98 0.08; Ru(s) 1.46 -0.62 0.01; Ru(s) 0.07 1.74 0.04; Ru(s) -1.32 -0.62 0.00"}}, "notes": ["Ru(EtCp)2* is taken as it lands from the gas, with no full bond from its Ru to the slab. A form with one may be much lower, and may be the one in which it lands on another face.", "Whatever has over nine atoms other than H is in a wider cell than the rest. Each energy is taken against its own cell's clean slab.", "In RPBE the reactant lies above the free molecule at this structure, so that method's rates here mean little."], "doubts": ["Some of these results are doubtful; see the notes after them."], "notes_on_the_results": {"doubts": ["Ru(cyclo[C(CHCH3)CHCHCHCH])(EtCp)* has a ring that lies on the slab, and holds its Ru by only one carbon, so it's well on the way to splitting."]}, "run_times": ["a search for a fragment's poses with the learned potential PET-MAD (133 atoms): 593 s on 16 vCPUs (AMD EPYC).", "a search for a step's saddles with the learned potential PET-MAD (133 atoms): 1,042 s on 16 vCPUs (AMD EPYC).", "rev-vdW-DF2 search for a saddle and its ends in our DFT code, with the learned potential PET-MAD choosing the steps, 2 runs (133 atoms): 1,255 to 2,988 s each on 16 vCPUs (AMD EPYC).", "rev-vdW-DF2 relaxation of a slab in our DFT code (100 atoms): 82 s on 16 vCPUs (AMD EPYC).", "rev-vdW-DF2 single point on a slab in our DFT code, with a search for lower electronic states, 3 runs (100 to 133 atoms): 43 to 1,062 s each on 16 vCPUs (AMD EPYC).", "r²SCAN+rVV10 single point on a slab in our DFT code, with a search for lower electronic states, 2 runs (100 to 133 atoms): 330 to 484 s each on 16 vCPUs (AMD EPYC).", "optB88-vdW single point on a slab in our DFT code, with a search for lower electronic states, 2 runs (100 to 133 atoms): 94 to 163 s each on 16 vCPUs (AMD EPYC).", "RPBE single point on a slab in our DFT code, with a search for lower electronic states, 2 runs (100 to 133 atoms): 73 to 105 s each on 16 vCPUs (AMD EPYC).", "searches for saddles and their ends with a learned potential, and not DFT (133 atoms): 15 s on one shared H100.", "rev-vdW-DF2 force constants of an adsorbate by finite differences in our DFT code, 6 runs (133 atoms): 1,049 to 1,681 s each on 16 vCPUs (AMD EPYC)."]}